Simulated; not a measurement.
{"formula": "HfV2O6", "space_group": "C2/m", "property": "magnetic ground state among collinear orders", "method": {"name": "r²SCAN+U (U = 1 eV on V)", "program": "dft", "known_error": "On oxides and halides with a U in our tests, it told rightly whether a magnet has a net moment or is an antiferromagnet in 158 of 184, missed measured ordered moments by 0.3 μB on average, and gave an order to 10 of 11 that really have none. Its competing phases and elements may have used one too. Put on one zero, their energies agreed within 0.13 meV per atom in nine of ten, but about one magnetic run in fifty ended in another state."}, "notes": ["The moments are spins alone, and a site's is that within a sphere whose radius is about 0.4 of its atom's shortest bond.", "A label such as O1 counts that element's sites, in the structure's order.", "The values with spin–orbit coupling rest on a further run, with no atom moved and the spins started along c. All the others leave it out.", "A U can give moments to a compound with one d electron that really has none, as it does the metal SrVO₃, and VO₂, whose ions really pair."], "caution": "Some of these results are doubtful; see the notes after them.", "values": {"magnetic_order": "antiferromagnetic", "kind_of_order_is_decided_in_this_method": true, "net_moment_μB_per_formula_unit": 0.0, "site_moments_μB": {"V": [0.73, -0.73], "O1": [0.06, -0.06]}, "with_spin_orbit": {"sizes_of_spin_moments_μB": {"V": 0.73}}, "without_it_on_the_same_k_points": {"sizes_of_spin_moments_μB": {"V": 0.73}}, "list_of_orders": [{"order": "the ground state's order (spins opposed in none of the V–V pairs at 3.01 Å, all at 4.88 Å and none at 5.44 Å)", "energy_meV_per_magnetic_atom": -0.7}, {"order": "spins opposed in none of the V–V pairs at 3.01 Å, none at 4.88 Å and all at 5.44 Å", "energy_meV_per_magnetic_atom": -0.4}, {"order": "parallel spins", "energy_meV_per_magnetic_atom": 0}, {"order": "spins opposed in none of the V–V pairs at 3.01 Å, all at 4.88 Å and all at 5.44 Å", "energy_meV_per_magnetic_atom": 0.3}, {"order": "spins opposed in all of the V–V pairs at 3.01 Å, all at 4.88 Å and none at 5.44 Å", "energy_meV_per_magnetic_atom": 17.7}]}, "structure": {"cell": {"a": 10.33, "b": 3.385, "c": 7.069, "beta": 97.7}, "sites": [["Hf", "2a", 0, 0, 0], ["V", "4i", 0.2534, 0, 0.677], ["O", "4i", 0.1188, 0, 0.7857], ["O", "4i", 0.1926, 0, 0.4003], ["O", "4i", 0.397, 0, 0.8784]], "relaxed_in": "r²SCAN+U (U = 1 eV on V)", "starting_structure": "a calculated one from the Alexandria database"}, "ground_state": {"method": "r²SCAN+U", "program": "dft", "energy_above_hull_meV_per_atom": 53}, "notes_on_the_results": {"notes": ["By their coarse meshes of k-points, the list's energies can be several meV off.", "Spins are parallel out to 3.39 Å, and opposed in all of the V–V pairs at 4.88 Å and in none at 5.44 Å. The spins form (001) layers 2.5 to 4.5 Å apart, two up and two down.", "This is the lowest state found from 14 collinear starts. The list's distances and energies, per V, are from rougher runs with fewer k-points, on the structure relaxed from parallel spins. With the full k-points, and relaxed only where that promised a gain, this state lies 0.7 meV per V below parallel spins. Relaxing this order promised next to no gain, so its structure is the one to which the parallel start relaxed. The list leaves out further states, from +2.5 up.", "The electrons with a U may settle in several states, and this is the lowest that a search found in this cell."]}}